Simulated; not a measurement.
{"formula": "Rb2Ag2ZrSe4", "space_group": "C222", "property": "spin–orbit splittings at the band edges", "method": {"name": "r²SCAN with spin–orbit coupling", "program": "dft", "known_error": "In our tests on 11 semiconductors with no atom heavier than tellurium, r²SCAN's split-off energies were typically 5% under the measured ones (in Carrier and Wei, arXiv:cond-mat/0403409), while its gaps are usually too narrow, and its spin splittings have had only one test against measurement (Sakano et al., arXiv:1205.3005)."}, "notes": ["The bands, and so the gap, were made self-consistent with spin–orbit coupling, with no atom moved.", "Coordinates of k are in the reciprocal axes of the conventional cell.", "The remaining notes are on the crystal's structure and ground state.", "r²SCAN+rVV10 puts Cu's and Ag's filled d levels too high, so such a compound's gap is typically 0.6 to 1.1 eV too narrow, and can close."], "values": {"r²SCAN_gap_without_the_coupling_eV": 2.13, "r²SCAN_gap_with_the_coupling_eV": 2.13, "valence_top_at": "zone-boundary point k = (0, 0, 0.5)", "conduction_bottom_at": "Γ", "valence_spin_splitting_meV": 0, "valence_spin_splitting_coefficient_α_eV_Å": 0.06, "conduction_spin_splitting_meV": 0, "conduction_spin_splitting_coefficient_α_eV_Å": "under 0.05"}, "structure": {"cell": {"a": 6.198, "b": 13.834, "c": 6.181}, "sites": [["Rb", "4k", 0.25, 0.25, 0.2655], ["Ag", "2a", 0, 0, 0], ["Ag", "2c", 0.5, 0, 0.5], ["Zr", "2b", 0, 0.5, 0], ["Se", "8l", 0.2344, 0.3899, 0.7665]], "relaxed_in": "r²SCAN+rVV10", "starting_structure": "a calculated one, made by putting other elements into a structure from the Materials Project or the Crystallography Open Database and relaxing it with the learned potential PET-OMat"}, "ground_state": {"method": "r²SCAN+rVV10", "program": "dft", "energy_above_hull_meV_per_atom": 0, "magnetic_order": "none"}, "notes_on_the_results": {"notes": ["Without the coupling, neither edge is a threefold level that lies clear of the other bands, so no split-off energy is given.", "Spins at the valence edge: the band's two branches lie within 1 meV of each other. Near the zone-boundary point k = (0, 0, 0.5) they part by 2αk, with a linear coefficient α of 0.06 eV Å along [0 1 0] and 0.05 across it. The spins point towards the point or away from it, in a radial pattern. Their component along any one axis makes up at most 46% of their squared length, with each direction of k weighted by its splitting squared. Rashba's pattern makes up 0% of the spins' squared length, with the same weights.", "Spins at the conduction edge: the band's two branches lie within 1 meV of each other. Near Γ they have no splitting that is linear in k, or one with a coefficient under 0.05 eV Å. The fit gives about 0.032, which is too small to be resolved here."]}, "run_times": {"this_property": ["r²SCAN single point, 2 runs (9 atoms): 22 s (36 k-points) and 49 s (144 k-points) on 4 vCPUs (Intel Xeon).", "r²SCAN single point with band energies, 3 runs (9 atoms, 36 k-points): from 12 s (bands at 16 k-points) to 27 s (bands at 7 k-points) on 4 vCPUs, summing to 60 s.", "r²SCAN+SOC single point with band energies (9 atoms, 36 k-points, with a search for the band edges over many further k-points): 41 s on 16 vCPUs (AMD EPYC).", "Together these used 20 vCPU-minutes."]}}